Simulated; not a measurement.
{"formula": "Ca2Fe2O7", "space_group": "Imma", "property": "magnetic ground state among collinear orders", "method": {"name": "r²SCAN+U (U = 2.5 eV on Fe)", "program": "dft", "known_error": "On oxides and halides with a U in our tests, it told rightly whether a magnet has a net moment or is an antiferromagnet in 158 of 184, missed measured ordered moments by 0.3 μB on average, and gave an order to 10 of 11 that really have none. Its competing phases and elements may have used one too. Put on one zero, their energies agreed within 0.13 meV per atom in nine of ten, but about one magnetic run in fifty ended in another state."}, "notes": ["The moments are spins alone, and a site's is that within a sphere whose radius is about 0.4 of its atom's shortest bond.", "A label such as Fe1 counts that element's sites, in the structure's order."], "caution": "Some of these results are doubtful; see the notes after them.", "values": {"magnetic_order": "antiferromagnetic", "kind_of_order_is_decided_in_this_method": false, "net_moment_μB_per_formula_unit": 0.0, "site_moments_μB": {"Fe1": [2.74, -2.74], "Fe2": [2.84, -2.84], "O2": [0.07, -0.07], "O3": [0.04, -0.04, 0.01, -0.01]}, "list_of_orders": [{"order": "the ground state's order (spins opposed in all of the Fe2–Fe2 pairs at 3.48 Å, half of the Fe1–Fe2 pairs at 3.49 Å, all of the Fe1–Fe1 pairs at 4.88 Å and all at 4.99 Å)", "energy_meV_per_magnetic_atom": -6.1}, {"order": "spins opposed in none of the Fe2–Fe2 pairs at 3.48 Å, half of the Fe1–Fe2 pairs at 3.49 Å, all of the Fe1–Fe1 pairs at 4.88 Å and all at 4.99 Å", "energy_meV_per_magnetic_atom": -4.6}, {"order": "spins opposed in all of the Fe2–Fe2 pairs at 3.48 Å, half of the Fe1–Fe2 pairs at 3.49 Å, none of the Fe1–Fe1 pairs at 4.88 Å and none at 4.99 Å", "energy_meV_per_magnetic_atom": -4.4}, {"order": "parallel spins", "energy_meV_per_magnetic_atom": 0}]}, "structure": {"cell": {"a": 6.95, "b": 9.746, "c": 7.17}, "sites": [["Ca", "4a", 0, 0, 0], ["Ca", "4c", 0.25, 0.25, 0.25], ["Fe", "4b", 0, 0, 0.5], ["Fe", "4d", 0.25, 0.25, 0.75], ["O", "4e", 0, 0.25, 0.8482], ["O", "8h", 0, 0.091, 0.2796], ["O", "16j", 0.2032, 0.1192, 0.5666]], "relaxed_in": "r²SCAN+U (U = 2.5 eV on Fe)", "starting_structure": "a guess, made by putting other elements into another crystal's structure, and relaxing or resizing it with learned potentials"}, "ground_state": {"method": "r²SCAN+U", "program": "dft", "energy_above_hull_meV_per_atom": 135}, "notes_on_the_results": {"notes": ["By their coarse meshes of k-points, the list's energies can be several meV off.", "The magnetic order is undecided, since the lowest states are too close to rank with confidence. One of them has a net moment of 3.2 μB per formula unit, and the values are for another. Spins are opposed in all of the Fe2–Fe2 pairs at 3.48 Å and in half of the Fe1–Fe2 pairs at 3.49 Å. The spins form alternating (110) layers, 2.8 Å apart.", "This is the lowest state found from 17 collinear starts. The list's distances and energies, per Fe, are from rougher runs with fewer k-points, on the structure relaxed from parallel spins. With the two compared states relaxed and with the full k-points, this state lies 7.0 meV per Fe below parallel spins. The list leaves out further states, from −0.9 up.", "In its magnetic order, a distortion shifts atoms by up to 0.02 Å, which is averaged out in the structure that is given.", "The electrons with a U may settle in several states, and this is the lowest that a search found in this cell.", "The crystal comes out as a metal with its U, which suits insulators: a U favours moments, and an order of charges or orbitals that would open a gap can be missed."]}}